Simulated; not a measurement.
{"formula": "MgScNb2N4", "space_group": "P2/m", "property": "Bader charges", "method": {"name": "r²SCAN, with Bader's analysis of the density", "program": "our DFT code", "known_error": "In our tests on over 100 crystals, our DFT code's and VASP's mean charges of an element differed by 0.01 e in the median, and by about 0.3 e at most, in perchlorates, where our DFT code's match a calculation with all the electrons."}, "notes": ["A Bader charge is not an oxidation state: in a salt it's usually smaller, and in an alloy it also counts how the atoms share the space.", "Our own script averages the atoms' charges, and gives any maximum of the density on a bond between two like atoms of a non-metal or metalloid to those atoms.", "Electrons between the atoms, as in an electride, count as an atom's unless the density has a maximum there."], "values": {"mean_charges_e": {"Mg": 1.73, "Sc": 1.82, "Nb": 2.0, "N": -1.89}, "mean_basin_volumes_Å3": {"Mg": 4.6, "Sc": 8.5, "Nb": 10.8, "N": 12.7}}, "structure": {"cell": {"a": 5.326, "b": 3.085, "c": 5.485, "beta": 108.96}, "sites": [["Mg", "1a", 0, 0, 0], ["Sc", "1e", 0.5, 0.5, 0], ["Nb", "1f", 0, 0.5, 0.5], ["Nb", "1g", 0.5, 0, 0.5], ["N", "2m", 0.2461, 0, 0.7484], ["N", "2n", 0.2499, 0.5, 0.2541]], "relaxed_in": "r²SCAN", "starting_structure": "a calculated one from the Alexandria database"}, "ground_state": {"method": "r²SCAN", "program": "our DFT code", "energy_above_hull_meV_per_atom": 109, "magnetic_order": "none"}, "run_times": {"this_property": ["Our DFT code, r²SCAN single point with Bader charges (8 atoms, 1,008 k-points): 9 s on 16 vCPUs (AMD EPYC)."]}}